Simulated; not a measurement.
{"formula": "FrMnCl3", "space_group": "P6_3/mmc", "property": "effective masses", "method": {"name": "r²SCAN+U+rVV10 without spin–orbit coupling or phonons, as the bare bands' conductivity masses, averaged over each edge's carriers at 300 K", "program": "The DFT code and BoltzTraP2 26.3.1"}, "notes": ["A carrier's mass is the harmonic mean over directions.", "The distance to the next band is the least at one k-point, among the states within 0.1 eV of the edge.", "Spin–orbit coupling on its heavy atoms can change the masses markedly.", "The moments are held in their order, which a real crystal may have lost at 300 K. Another order, even of nearly the same energy, can halve or double a heavy mass.", "Values are capped at 50 mₑ. A heavier mass is only rough, and the interpolation's noise can make it far too light.", "These masses can depend strongly on the U, and with the same U two codes differed by a quarter in one of our tests. Real carriers in such a crystal may hop as small polarons, which are left out.", "Coordinates of k are in the reciprocal axes of the conventional cell.", "The remaining notes are on the crystal's structure and ground state.", "Nearly all the compounds of Fr from which the hull is built are copies of like elements' compounds, so a missing competing phase is likelier than usual.", "In our tests on five chlorides and bromides, the gap in r²SCAN with a U was up to 1.5 eV too narrow.", "r²SCAN+U+rVV10 can choose the wrong magnetic order, or give one to a crystal that really has none."], "caution": "Some of these results are doubtful; see the notes after them.", "values": {"electron_mass_mₑ": 4.4, "electron_masses_by_direction_mₑ": {"in the ab plane": 3.8, "along c": 6.5}, "electron_density_of_states_mass_mₑ": 3.5, "effective_density_of_conduction_states_at_300_K_per_cm3": 1.6e+20, "conduction_bottom_at": "A", "distance_to_the_next_conduction_band_of_its_spin_eV": 0.14, "hole_mass_mₑ": 9.3, "hole_masses_by_direction_mₑ": {"in the ab plane": 6.5, "along c": "over 50"}, "hole_density_of_states_mass_mₑ": 24, "effective_density_of_valence_states_at_300_K_per_cm3": 3e+21, "valence_top_at": "near k = (0.06, 0, 0.19)", "distance_to_the_next_valence_band_of_its_spin_eV": 0.0}, "structure": {"cell": {"a": 7.313, "c": 6.182}, "sites": [["Fr", "2c", "1/3", "2/3", 0.25], ["Mn", "2a", 0, 0, 0], ["Cl", "6h", 0.8412, 0.6824, 0.25]], "relaxed_in": "r²SCAN+U+rVV10 (U = 1.7 eV on Mn)", "starting_structure": "a guess, made by putting other elements into another crystal's structure, with its cell estimated from like compounds, by learned potentials and a fit to DFT's volumes"}, "ground_state": {"method": "r²SCAN+U+rVV10", "program": "dft", "energy_above_hull_meV_per_atom": 0, "magnetic_order": "antiferromagnetic"}, "notes_on_the_results": {"notes": ["Holes, whose edge lies at a point near k = (0.06, 0, 0.19): 6.51 mₑ in the ab plane and 61 along c, with a harmonic mean of 9.27. Their density-of-states mass, with all bands and valleys, is 24.2 mₑ. At the edge's own wavevector, the next band of its spin lies 0.04 eV lower. Among the states within 0.1 eV of the edge, that vertical distance falls to zero."], "on_the_method": {"known_error": "We have no test on magnets or on bands as narrow as its electrons' and holes', whose masses depend strongly on the functional and the U, and whose real carriers often hop as small polarons."}}, "run_times": {"this_property": ["r²SCAN+U+rVV10 single point with band energies, 6 runs (10 atoms, 150 k-points, spin-polarised): from 15 s (bands at 1 k-point) to 90 s (bands at 320 k-points) on 16 vCPUs (Intel Xeon), summing to 4.4 min.", "BoltzTraP2, band interpolation and Boltzmann transport (10 atoms, 12 bands, 236 irreducible k-points): 6 s on 4 vCPUs (Intel Xeon).", "Together these used 71 vCPU-minutes."]}}